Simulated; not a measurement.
{"formula": "Nb2CAs", "space_group": "P6_3/mmc", "property": "sound speeds, the Debye temperature, and rough estimates of the thermal conductivity", "method": {"name": "Christoffel's equation for sound, starting from the crystal as relaxed in rev-vdW-DF2", "program": "VASP 6.6.1", "run_in": "rev-vdW-DF2", "by_quantity": ["Debye temperature, longitudinal speed of sound, transverse speed of sound: rev-vdW-DF2, from the elastic constants"], "in_general": "The elastic constants, from strained cells in the ground state's own method, give the speeds and the Debye temperature. Cahill's model gives the conductivity of a glass, and Slack's formula a rough one for the crystal, with no scattering calculated and the anharmonicity guessed from Poisson's ratio. In our test on 51 measured crystals, with r²SCAN's elastic constants, Slack's was typically off by a factor of 2.6, either way. The ground state's own program gives the stresses. Our own scripts fit the elastic constants to them, and apply the published formulas."}, "values": {"longitudinal_sound_speed_of_a_polycrystal_in_km/s": 6.91, "shear_sound_speed_of_a_polycrystal_in_km/s": 3.97, "Debye_mean_of_the_sound_speeds_in_km/s": 4.38, "highest_sound_speed_in_any_direction_in_km/s": 7.33, "lowest_sound_speed_in_any_direction_in_km/s": 3.36, "acoustic_impedance_of_a_polycrystal_in_MRayl": 54.7, "Debye_temperature_from_the_elastic_constants_in_K": 537, "least_lattice_thermal_conductivity_at_300_K_by_Cahill's_model_in_W/(m_K)": 1.16, "lattice_thermal_conductivity_at_300_K_by_Slack's_formula_in_W/(m_K)": null}, "structure": {"cell": {"a": 3.326, "c": 11.943}, "sites": [["Nb", "4f", "1/3", "2/3", 0.5943], ["C", "2a", 0, 0, 0], ["As", "2c", "1/3", "2/3", 0.25]], "relaxed_in": "rev-vdW-DF2", "starting_structure": "a calculated one from the Materials Project"}, "notes_on_the_results": {"notes": ["Sound, from the elastic constants by VASP's rev-vdW-DF2: in a polycrystal 6.91 km/s lengthwise and 3.97 in shear, from a bulk modulus of 212 GPa, a shear modulus of 125 GPa and a density of 7.92 g/cm³. Its acoustic impedance is 54.7 MRayl.", "The three waves' speeds in km/s are 6.55, 4.65 and 3.77 along a; 6.63, 4.65 and 4.65 along c. Over all directions they range from 3.36 to 7.33.", "Debye temperature: 537 K, from a mean speed of 4.38 km/s, which is over the single crystal's directions and weights the slowest waves most.", "Cahill's model gives 1.16 W/(m K) at 300 K for the conductivity that its lattice would have as a glass, which is roughly the least that it could have.", "In rev-vdW-DF2 it is a metal, whose electrons carry and scatter heat, so Slack's estimate is left out."]}, "run_times": {"this_calculation": ["The learned potential PET-OMat, finite-difference Hessian to precondition DFT's relaxation, 4 runs (8 atoms): 11 to 12 s each on 4 vCPUs (AMD EPYC), summing to 45 s.", "VASP, rev-vdW-DF2 relaxation in a fixed cell for the elastic constants, 4 runs (8 atoms, 2,400 k-points): from 6.8 min to 52 min (both of those: 3 steps) on 16 vCPUs, summing to 1.8 h.", "Together these used 28 vCPU-hours."]}}